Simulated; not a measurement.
{"formula": "LiCoGa5", "space_group": "P4/mmm", "property": "relaxed structure and formation energy", "method": {"name": "r²SCAN", "program": "dft", "known_error": "On alloys and other crystals with few anions or none in our tests, it missed measured formation enthalpies by 0.05 eV per atom and volumes by 1.5% on average. Its competing phases and elements may have used any of our builds. Put on one zero, their energies agreed within 0.13 meV per atom in nine of ten, but about one magnetic run in fifty ended in another state."}, "notes": ["A learned potential took the relaxation's first steps, and DFT finished it. No distortion of lower symmetry was looked for, except any that an order of spins or orbitals brings, so the crystal may be unstable against one.", "The hull is built from a list of measured and predicted phases of these elements, in the same method. Most of those were relaxed by a learned potential and then loosely by DFT, which in a few left the potential's cell as it was.", "In our tests the cohesive energies of 22 transition metals missed by 0.4 eV per atom on average, and a compound carries its elements' errors in proportion.", "The states at the Fermi level are averaged over about 0.1 eV.", "A label such as Ga1 counts that element's sites, in the structure's order.", "The formation energy is relative to bcc Li, ferromagnetic fcc Co (lower in r²SCAN than its usual form) and α-Ga.", "Our list of phases has no other structure of this formula, so none was compared.", "r²SCAN puts the magnetic metals Cr, Fe and Co too low in energy beside many of their compounds, so one that has been made can seem unstable, most of all where that element is among its competing phases. In our tests, the formation energies of CoSb, Co₂P, Zr₂Co, HfCo₂, FeGe, FeSi and Cr₃Si lay about 0.1 to 0.2 eV per atom above measured ones, but those of Pt's alloys with Cr or Fe (CrPt₃, FePt, FePt₃ and Fe₃Pt) lay about as far below."], "structure": {"cell": {"a": 4.097, "c": 6.302}, "sites": [["Li", "1a", 0, 0, 0], ["Co", "1b", 0, 0, 0.5], ["Ga", "1c", 0.5, 0.5, 0], ["Ga", "4i", 0, 0.5, 0.2931]], "relaxed_in": "r²SCAN", "before_relaxation": {"source": "a calculated one from the Alexandria database", "space_group": "P4/mmm", "cell": {"a": 4.114, "c": 6.535}, "sites": [["Li", "1a", 0, 0, 0], ["Co", "1b", 0, 0, 0.5], ["Ga", "1c", 0.5, 0.5, 0], ["Ga", "4i", 0, 0.5, 0.2952]]}}, "values": {"formation_energy_eV_per_atom": -0.198, "energy_above_hull_meV_per_atom": 36, "cohesive_energy_eV_per_atom": 3.13, "band_gap_eV": 0.0, "states_at_fermi_level_per_eV_per_atom": 0.34, "unenhanced_sommerfeld_coefficient_mJ_per_K2_per_mol_of_atoms": 0.8, "density_g_per_cm3": 6.51, "volume_Å3_per_atom": 15.11, "magnetic_order": "none", "dimensions_of_bonding": 3, "is_polar": false, "nearest_neighbours_Å": {"Co–Ga": 2.43, "Ga–Ga": 2.61, "Li–Ga": 2.76}, "neighbours": {"Li": "12 Ga (8 at 2.76 and 4 at 2.90 Å)", "Co": "8 Ga at 2.43 Å [cube]", "Ga1": "8 Ga at 2.76 Å and 4 Li at 2.90 Å [cuboctahedron]", "Ga2": "2 Co at 2.43 Å, 7 Ga (1 at 2.61, 2 at 2.76 and 4 at 2.90 Å) and 2 Li at 2.76 Å"}, "shortest_distances_of_other_pairs_Å": {"Li–Co": 3.15}, "lowest_mixture_of_other_formulas": [{"formula": "CoGa3", "space_group": "P4_2/mnm", "share_of_atoms": 0.571, "formation_energy_eV_per_atom": -0.187, "structure_is_from": "the Materials Project"}, {"formula": "Li2Ga7", "space_group": "Cm", "share_of_atoms": 0.243, "formation_energy_eV_per_atom": -0.233, "structure_is_from": "the Materials Project"}, {"formula": "Li11Ga12", "space_group": "Pm", "share_of_atoms": 0.186, "formation_energy_eV_per_atom": -0.379, "structure_is_from": "our own calculations"}], "energy_above_that_mixture_meV_per_atom": 36}, "notes_on_the_results": {"notes": ["The relaxed crystal is itself among the listed phases, one from Alexandria.", "No lower state came from starting with parallel or opposed spins. The first, coarse run had moments, which died in the relaxation."]}, "run_times": {"relaxation_and_ground_state": ["The learned potential PET-OMat, first guess at the structure, which DFT may not use (7 atoms): 8 s on 4 vCPUs (Intel Xeon).", "r²SCAN single point, 10 runs: from 4 s (7 atoms, 294 k-points, light settings) to 31 s (14 atoms, 147 k-points, spin-polarised, light settings) on 4 vCPUs, summing to 2.0 min.", "r²SCAN relaxation, 3 runs (7 atoms): from 20 s (810 k-points, 6 steps) to 38 s (384 k-points, spin-polarised, 7 steps) on 4 vCPUs, summing to 85 s.", "r²SCAN single point with band energies (7 atoms, 392 k-points, bands at 205 k-points): 9 s on 4 vCPUs (AMD EPYC 9R45).", "Together these used 15 vCPU-minutes."]}}